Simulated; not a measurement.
{"title": "Selective deposition: CCTBA [dicobalt hexacarbonyl tert-butylacetylene] on a layer of the inhibitor aniline on bare Ru(0001)", "layer": {"each_molecule_binds_by": "aniline → C₆H₆N* + ½ H₂", "molecules_in_the_full_cell": 3, "molecules_per_nm2": 1.9, "note": "The layer is taken as given here, whether or not it would form and last at a process's temperature."}, "notation": "A star marks what is bound to the surface, and an inhibitor's group is written as its formula in square brackets.", "series": [{"series": "Selective deposition: CCTBA [dicobalt hexacarbonyl tert-butylacetylene] on a layer of aniline on each surface", "what_changes": "the surface"}, {"series": "Selective deposition: each precursor on a layer of aniline on bare Ru(0001)", "what_changes": "the precursor"}, {"series": "Selective deposition: CCTBA [dicobalt hexacarbonyl tert-butylacetylene] on a layer of each inhibitor on bare Ru(0001)", "what_changes": "the inhibitor"}], "method": {"slab": "The slab was cut from the bulk crystal, with 4 atomic layers. The lowest 2 are held at the bulk's places. Its pattern was then repeated in a wider cell. Learned potentials proposed the layer's packing. For this record DFT relaxed all but the 50 held atoms of the slab's 139 (Ru₁₀₀C₁₈H₁₈N₃), in a periodic cell of 13.49 by 13.49 Å at 120° (1.57 nm²) that is 27.5 Å high. Those atoms and that height are the full layer's.", "dft": "Plane-wave PAW DFT, with a cutoff of 540 eV (around which the plane waves fade out), a 2×2 mesh of k-points shifted from Γ by 0.5 and 0.5 of a step, Gaussian smearing of 0.2 eV and a dipole correction. Each gas is one molecule in a box, at the same cutoff. Structures were converged on r²SCAN+rVV10's own forces, to 0.05 eV/Å, or at worst 0.1, unless a doubt says otherwise, by our optimiser, in which a learned potential only chooses the next point. Each energy is then a single point with a search for lower electronic states, magnetic ones included. The values in optB88-vdW and rev-vdW-DF2 are such single points on r²SCAN+rVV10's structures, and not those methods' own minima or saddles.", "search": "The structures were proposed by the potential PET-MAD (PET-MAD-S 1.6, learned from r²SCAN without spin), with D3(BJ) added. For binding, the whole precursor was dropped on the layer from up to 32 starts, and the lowest were briefly annealed with the layer. A reaction's own start counts as bound too, unless the potential's way in to it has a hump that would hinder it. A lower start behind such a hump is noted, or listed as a reaction if it binds by over 1.8 eV. Each search's energies count from the lowest, in DFT, of a few forms of the layer alone, among them any lower one that it had itself made. These reactions were searched, unless a note says otherwise: the sort that is fastest on the clean face and up to two others, at the roomiest places that the layer leaves, and the likeliest of a few sorts of attack on the inhibitor. For each, the precursor was lowered into the layer from up to 32 starts, held with its bonds half made, and annealed. The lowest structures were climbed to saddles, or scanned along those bonds. Where the top was low, the precursor was also drawn back out by stages, to look for a higher point on its way in. DFT then converged the best path's top and its products, but didn't follow the path between them. A saddle has a negative curvature in DFT along the reacting bonds, and may have soft unstable motions besides. Where none was reached, the top is a structure that springs held, without the springs' energy, which can lie above or below the true saddle. Where the way in has a top too, the values are for the one whose free energy at 500 K is estimated to be higher, and each rate takes whichever is higher by its own method and temperature. A second learned potential also annealed some of the best structures, and its structure is used where DFT found that clearly lower. A lower pose or path, or another reaction altogether, may exist.", "states": "All of these are r²SCAN+rVV10's, unless a key names another method. An atom's number is its place in the cell, and a bonded neighbour is any atom within about 1.3 times the sum of the covalent radii, which at a saddle can be a mere contact. Energies count from the surface before the step, with any arriving gas far away. The dipole is the whole cell's, and is positive where its positive end is on top. The room above a site is the mean distance to the inhibitors' nearest heavy atom from points 1.5, 3 and 4.5 Å above it, each counted up to 6 Å. Positions are those of the precursor and the atoms that hold it, with the vacuum along +z.", "rates": "Rates are by transition-state theory, from each named method's energies on r²SCAN+rVV10's structures, with a value for each temperature. The spread is the range of the methods' logarithms. rev-vdW-DF2 and optB88-vdW are close kin, so their agreement shows little. Gases are ideal, with their translation, rigid rotation, symmetry number and spin. Estimated vibrations come from a rule of ours, which turns a gas's rigid motions into soft vibrations and is fitted to calculated ones, so their prefactors are only typical ones. On 919 calculated states, most of them outside that fit, it misses the free energy's thermal part by 12% on average (about 13-fold in a rate at 280 °C), and by far more with bulky ligands, so it's shifted to match a like calculated state where there is one. For a bulky precursor that is bonded or reacting on an insulator's layer, that shift instead comes from fits of ours to how tightly its structure is held, made on about 4,000 calculated states. With each face left out in turn, they miss those states' thermal part by 5% on average (about threefold in a rate at 250 °C). They're less sure in the most crowded states, and at a top that is no saddle. On a conductor's layer the same fits are used, and are less sure, since they were made on insulators. They're corrected there by half of their mean miss on the clean face, for that precursor or else for others. Every site is taken to cover 0.2 nm², to match the calculated one, to ignore its neighbours and to trap each molecule that strikes it while it's empty. Desorption follows from that by detailed balance. “At once” marks a constant over kT/h, about 10¹³ s⁻¹, where this theory fails and no spread is given. A reaction's rate is how fast an unreacted site is converted for good, if that were its only reaction. A product can fall back until its by-product leaves, or until a further step uses it up, which is assumed to take a second. Only the time that a site spends unreacted is counted, so a rate can exceed that step's. A reaction with no barrier, whose product lies below the bound molecule, is taken straight from the gas, with no wait as that molecule, so its rate is an upper limit. An H atom that splits off an arriving molecule on a metal is assumed not to return. The rate includes the wait for a molecule, so it can't exceed the collisions, and methods that all reach that limit may still differ on the barrier. Tunnelling, other conformers and a weakly bound molecule's free gliding are left out, so the spread isn't the whole error. These are single steps on an ideal face, and not rates of growth."}, "known_errors": ["A second check judged r²SCAN+rVV10's mean errors by pass marks that we fixed beforehand. Its measurements are mostly of small molecules, and its desorptions mostly of weakly bound ones, near 200 K. The 55 free-energy barriers to desorption from metals were 22% off, mostly too high, which passes, but is no better than guessing one value for all (rev-vdW-DF2 was 30% off, mostly too low, and misses). Without Au and Ag r²SCAN+rVV10's error is 32%, which would miss. The 31 on bare oxides and graphite were 18% off, which passes (rev-vdW-DF2 was 29% off, and misses). The 20 prefactors of desorption were 1.5 decades off, mostly too high, which only just passes, but is no better than guessing one value for all. The 16 free-energy barriers to a first reaction on metals were 26% off, mostly too low, which misses (rev-vdW-DF2 was 26% off, mostly too low, and misses). The 14 free-energy barriers to a layer's decomposition on metals were 51% off, mostly too high, which misses, and is no better than guessing one value for all (rev-vdW-DF2 was 50% off, and misses). The worst was four times too high, in a perfect layer that left its fragments no free site, and 3 more layers gave no value. The 10 chances that a precursor reacts at a collision were 4.2 decades off, too high in 8, which misses, and is no better than guessing one value for all (rev-vdW-DF2 was 4.0 decades off, too high in 8, and misses). About half of those references are our estimates from the dose that saturates a face, whereas the calculation is for its best site. The 12 chances that H₂ or CH₄ reacts at a collision with a metal were 1.6 decades off, too high in 12, which passes (rev-vdW-DF2 was 1.0 decades off, too high in 10, and passes). The 43 full layers' densities were 27% off, which misses. On metals the outcome was right for 42 of 43 molecules that react on heating, and 18 of 27 that leave whole, which misses. Another 5 of its slowest cases hadn't ended. No rate was checked for a precursor of Mo, Ru or Hf, on a native oxide, or for any precursor on a layer.", "The layer is one packing in a small periodic cell, on an ideal slab, and a missing molecule repeats in every cell. A real layer has a range of gaps, and boundaries and dirt, and can spread aside to make room. A co-reactant can also change it, as by hydrolysing a silane's remaining ligands. So these numbers don't say whether a real film grows. No barrier in a layer has been checked against a measurement.", "Forty cases on layers were searched again, from another seed and with twice the effort. In r²SCAN+rVV10, 76 bound states moved by 0.06 eV on average (5% of the binding), and three were lower by 0.2 to 0.9 eV. 126 reactions' tops moved by 0.15 eV (13% of their mean distance from the gas's level): 12 were lower by 0.2 to 1.3 eV, and 14 higher by 0.2 to 1.0. Both searches share their potentials and their rules for sites, and can miss the same path.", "Outside the rates, energies are electronic ones, extrapolated to no smearing, with no zero-point, thermal or entropy terms and no spin–orbit coupling. They hold for this slab and coverage, and the slab's size wasn't varied for this case.", "These are calculated steps on ideal slabs, and no forecast of whether or where a film grows, even where the methods agree. A rule that we built on such steps called 22 of 50 published cases of selective deposition rightly (44%), where always saying “no selectivity” gets 25."], "on_the_layer_with_one_molecule_missing": {"the_layer_alone": {"room_above_the_roomiest_site_Å": 4.9, "work_function_eV": 4.07, "dipole_e_Å": 0.94}, "binding": {"value": {"quantity": "adsorption energy of the whole precursor, which is negative where it binds", "eV": {"r²SCAN+rVV10": -7.54, "optB88-vdW": -6.06, "rev-vdW-DF2": -6.54}, "agreement": "The slab's 3 methods with dispersion agree on the sign, and span 1.48 eV, or 20% of r²SCAN+rVV10's value."}, "held_by": "bonding of its C to the face's Ru, bonding of its Co to the face's Ru, bonding of its H to the face's Ru and bonding of its O to the face's Ru", "shortest_distances_Å": {"its C to the face's Ru": 2.06}, "height_of_its_Co_above_the_undisturbed_layer's_highest_heavy_atom_Å": 0.1, "bader_charge_of_the_bound_molecule_e": -2.63}, "reactions": [{"sort": "scission of one of its C–H bonds", "equation": "CCTBA → C₁₂H₉Co₂O₆* + H*, by C–H scission", "outcome": "DFT converged a saddle, which in the learned potential leads from the whole precursor to the products. On the way in between the inhibitors, the potential found no hump that lay above both its own top of the reaction and a level 1.1 eV under the gas.", "values": [{"quantity": "energy of the saddle, from the layer and the gas apart", "eV": {"r²SCAN+rVV10": -7.43, "optB88-vdW": -5.93, "rev-vdW-DF2": -6.44}, "agreement": "The slab's 3 methods with dispersion agree on the sign, and span 1.50 eV, or 20% of r²SCAN+rVV10's value."}, {"quantity": "barrier, from the bound precursor to the saddle", "eV": {"r²SCAN+rVV10": 0.11, "optB88-vdW": 0.12, "rev-vdW-DF2": 0.11}, "agreement": "The slab's 3 methods with dispersion span 0.01 eV, or 9% of r²SCAN+rVV10's value."}, {"quantity": "that top less the same reaction's on the clean face, each from its own reactants apart, in its own cell and at its own best site, which needn't be the same one", "eV": {"r²SCAN+rVV10": -0.4, "optB88-vdW": -0.36, "rev-vdW-DF2": -0.32}, "agreement": "The slab's 3 methods with dispersion agree on the sign, and span 0.08 eV, or 20% of r²SCAN+rVV10's value."}, {"quantity": "reaction energy with all the products on the surface, from the layer and the gas apart", "eV": {"r²SCAN+rVV10": -8.15, "optB88-vdW": -6.62, "rev-vdW-DF2": -7.11}, "agreement": "The slab's 3 methods with dispersion agree on the sign, and span 1.53 eV, or 19% of r²SCAN+rVV10's value."}], "states": [{"state": "the reaction's top", "energy_eV": -7.43, "lengths_Å": {"C132–H156": 1.53, "H156–Ru90": 1.64, "C132–Ru81": 2.04}, "height_of_its_Co_above_the_undisturbed_layer's_highest_heavy_atom_Å": 0.1, "bonded_neighbours_Å": {"H156": "Ru90 1.64"}, "bader_charges_e": {"Ru81": 0.2, "Ru90": 0.1, "C132": -0.47, "H156": -0.05}, "work_function_eV": 4.48, "dipole_e_Å": 0.55}, {"state": "the products on the surface", "energy_eV": -8.15, "lengths_Å": {"C132–H156": 3.11, "H156–Ru90": 1.8, "C132–Ru81": 2.03}, "height_of_its_Co_above_the_undisturbed_layer's_highest_heavy_atom_Å": 0.1, "bonded_neighbours_Å": {"Ru81": "C132 2.03, C138 2.19, Co133 2.57, 9 Ru at 2.64 to 2.78"}, "bader_charges_e": {"Ru81": 0.19, "Ru90": 0.2, "C132": -0.51, "H156": -0.28}, "work_function_eV": 4.52, "dipole_e_Å": 0.52}]}, {"sort": "the reaction of a pose as DFT relaxed it", "equation": "CCTBA → its products* (Co–C parted)", "outcome": "A pose that the learned potential had reached from the gas, with springs keeping the precursor whole, reacted as DFT relaxed it. No barrier before that pose was searched for.", "values": [{"quantity": "reaction energy with all the products on the surface, from the layer and the gas apart", "eV": {"r²SCAN+rVV10": -6.44, "optB88-vdW": -5.35, "rev-vdW-DF2": -5.57}, "agreement": "The slab's 3 methods with dispersion agree on the sign, and span 1.09 eV, or 17% of r²SCAN+rVV10's value."}], "states": [{"state": "the products on the surface", "energy_eV": -6.44, "height_of_its_Co_above_the_undisturbed_layer's_highest_heavy_atom_Å": 0.1, "bonded_neighbours_Å": {"Co133": "C138 1.73, C134 1.92, C132 1.98, C131 2.03, C136 2.07, Ru85 2.59, Ru81 2.69, Ru90 2.75, Co140 2.71"}, "bader_charges_e": {"Co133": 0.61}, "work_function_eV": 4.22, "dipole_e_Å": 0.77}]}], "not_searched": ["No further reaction was searched, since in the learned potential the precursor reacts freely with the face itself."], "note_on_the_rates": "The bound precursor hardly leaves at these temperatures, so its metal is taken up however slowly it then reacts.", "rates": {"celsius": [150, 250, 350], "gas_pressure_Pa": 10, "log10_collisions_with_a_site_per_second": [4.1, 4.1, 4.0], "the_whole_molecule": {"vibrations": "estimated", "entropy_of_adsorption_J_per_mol_K_at_250_C_and_1_bar": -297, "desorption": {"log10_prefactor_per_second_at_250_C": 23.4, "arrhenius_activation_energy_eV_at_250_C": {"r²SCAN+rVV10": 7.55, "rev-vdW-DF2": 6.55, "optB88-vdW": 6.06}, "log10_rate_constant_per_second": {"r²SCAN+rVV10": [-66.6, -49.4, -37.7], "rev-vdW-DF2": [-54.7, -39.7, -29.6], "optB88-vdW": [-48.9, -35.0, -25.7], "spread": [17.7, 14.4, 12.0]}}, "log10_share_of_sites_taken_if_it_did_not_react": {"r²SCAN+rVV10": [0.0, 0.0, 0.0], "rev-vdW-DF2": [0.0, 0.0, 0.0], "optB88-vdW": [0.0, 0.0, 0.0], "spread": [0.0, 0.0, 0.0]}}, "reactions": [{"equation": "CCTBA → C₁₂H₉Co₂O₆* + H*, by C–H scission", "vibrations": "estimated", "over_its_transition_state_from_the_bound_molecule": {"log10_prefactor_per_second_at_250_C": 13.0, "arrhenius_activation_energy_eV_at_250_C": {"r²SCAN+rVV10": 0.03, "rev-vdW-DF2": 0.02, "optB88-vdW": 0.04}, "log10_rate_constant_per_second": {"r²SCAN+rVV10": [12.7, 12.7, 12.8], "rev-vdW-DF2": [12.7, 12.8, 12.8], "optB88-vdW": [12.6, 12.6, 12.7], "spread": [0.1, 0.2, 0.1]}}, "log10_reverse_rate_constant_per_second": {"r²SCAN+rVV10": [4.5, 6.1, 7.1], "rev-vdW-DF2": [5.0, 6.5, 7.5], "optB88-vdW": [4.9, 6.4, 7.4], "spread": [0.5, 0.4, 0.4]}, "log10_chance_that_a_colliding_molecule_reacts_before_it_leaves": {"r²SCAN+rVV10": [0.0, 0.0, 0.0], "rev-vdW-DF2": [0.0, 0.0, 0.0], "optB88-vdW": [0.0, 0.0, 0.0], "spread": [0.0, 0.0, 0.0]}, "log10_rate_per_site_per_second_if_it_were_the_only_reaction": {"r²SCAN+rVV10": [4.1, 4.1, 4.0], "rev-vdW-DF2": [4.1, 4.1, 4.0], "optB88-vdW": [4.1, 4.1, 4.0], "spread": [0.0, 0.0, 0.0]}}, {"equation": "CCTBA → its products* (Co–C parted)", "note": "No barrier was found on the path to its product.", "vibrations": "estimated", "log10_rate_per_site_per_second_if_it_were_the_only_reaction": {"r²SCAN+rVV10": [-12.0, -9.4, -7.6], "rev-vdW-DF2": [-10.5, -8.2, -6.6], "optB88-vdW": [-7.2, -5.6, -4.4], "spread": [4.8, 3.8, 3.2]}}]}}, "run_times": ["annealing of the layer with the learned potential PET-MAD and D3(BJ), 2 runs (126 to 139 atoms): 431 to 497 s each on 16 vCPUs (AMD EPYC).", "search for the precursor's poses on the layer with the learned potential PET-MAD and D3(BJ), 2 runs (156 to 169 atoms): 748 to 1,094 s each on 16 vCPUs (AMD EPYC, Intel Xeon).", "search for the precursor's reaction in the layer with the learned potential PET-MAD and D3(BJ), 4 runs (156 to 169 atoms): 2,371 to 4,640 s each on 16 vCPUs (AMD EPYC, Intel Xeon).", "r²SCAN+rVV10 relaxation of a molecule in the DFT code, with the learned potential PET-MAD choosing the steps (30 atoms): 45 s on 16 vCPUs (AMD EPYC).", "r²SCAN+rVV10 single point of a molecule in the DFT code, with a search for lower electronic states (30 atoms): 85 s on 16 vCPUs (AMD EPYC).", "r²SCAN+rVV10 relaxation, with the learned potential PET-MAD choosing the steps, 11 runs (126 to 169 atoms): 87 to 3,932 s each on 16 vCPUs (AMD EPYC, Intel Xeon).", "anneals by molecular dynamics, and relaxations with a learned potential, and not DFT, 5 runs (156 to 169 atoms): 87 to 192 s each on one shared H100.", "r²SCAN+rVV10 single point, with a search for lower electronic states, 15 runs (126 to 169 atoms): 1,545 to 7,662 s each on 16 vCPUs (AMD EPYC, Intel Xeon).", "r²SCAN+rVV10 search for a saddle in the DFT code, with the learned potential PET-MAD choosing the steps, 4 runs (156 to 169 atoms): 361 to 6,767 s each on 16 vCPUs (AMD EPYC, Intel Xeon).", "r²SCAN+rVV10 held relaxation, with the learned potential PET-MAD choosing the steps, 2 runs (169 atoms): 413 to 560 s each on 16 vCPUs (AMD EPYC).", "r²SCAN+rVV10 relaxation of a molecule in the DFT code, with the learned potential PET-MAD choosing the steps (2 atoms): 14 s on 8 vCPUs (AMD EPYC).", "r²SCAN+rVV10 single point of a molecule in the DFT code, with a search for lower electronic states (2 atoms): 18 s on 8 vCPUs (AMD EPYC).", "rev-vdW-DF2 single point, with a search for lower electronic states, 10 runs (126 to 169 atoms): 858 to 5,330 s each on 16 vCPUs (AMD EPYC, Intel Xeon).", "optB88-vdW single point, with a search for lower electronic states, 13 runs (126 to 169 atoms): 970 to 3,830 s each on 16 vCPUs (AMD EPYC, Intel Xeon).", "rev-vdW-DF2 single point of a molecule in the DFT code, with a search for lower electronic states (30 atoms): 55 s on 16 vCPUs (Intel Xeon).", "optB88-vdW single point of a molecule in the DFT code, with a search for lower electronic states (30 atoms): 40 s on 16 vCPUs (Intel Xeon).", "a run of the DFT code that needed more memory, 7 runs (156 to 169 atoms): 1,023 to 3,837 s each on 16 vCPUs (AMD EPYC, Intel Xeon).", "rev-vdW-DF2 single point, with a search for lower electronic states, 5 runs (156 to 169 atoms): 482 to 1,752 s each on 32 vCPUs (AMD EPYC, Intel Xeon).", "optB88-vdW single point, with a search for lower electronic states, 2 runs (156 to 169 atoms): 424 to 477 s each on 32 vCPUs (AMD EPYC).", "rev-vdW-DF2 single point of a molecule in the DFT code, with a search for lower electronic states (2 atoms): 12 s on 8 vCPUs (AMD EPYC).", "optB88-vdW single point of a molecule in the DFT code, with a search for lower electronic states (2 atoms): 10 s on 8 vCPUs (AMD EPYC)."]}